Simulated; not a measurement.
{"formula": "Na2Al2As3", "space_group": "P2_1/c", "property": "orbital make-up of the electronic states", "method": {"name": "r²SCAN, with Löwdin's projections of the states", "program": "our DFT code", "known_error": "In our tests on 61 crystals, our DFT code and VASP agreed within 0.05 eV on a centre and 1 point on a share nine times in ten, but another choice of orbitals often changes a share by 10 to 60% of itself, and typically moves a centre by 0.1 eV, or by 0.3 for an early metal's d and 0.7 for a metal's p."}, "notes": ["Our DFT code projects the states on free atoms' orbitals, made orthogonal by Löwdin's method, and our own script averages over energy, so counts and shares are approximate.", "A shell's centre is the mean energy of the middle 80% of its filled states, over all its element's atoms, and its marks are the means around their 10% and 90% points. Its count includes its share of the bonds, so a formally empty shell has one too.", "Energies are from the valence-band top, and states are counted down to −17 eV. A shell may have gaps between its marks, so its centre is a mean and needn't be a level. Weight in a distant band can pull a mark far out, and the centre too.", "The shares of the highest filled and the lowest empty state are means over any states that are degenerate with them. Those within 0.3 eV can differ, since a flatter band nearby can outweigh that state.", "The rest of the states lies in shells that aren't named, such as most elements' outer s, or in no orbital, as between the atoms. Most metals' empty p shells aren't projected on, so their neighbours' counts and shares take in part of that weight.", "The remaining notes are on the crystal's structure and ground state.", "The gap in r²SCAN is typically 20 to 30% too narrow, by our tests."], "values": {"filled_shells": {"Al 3p": {"electrons_per_atom": 1.8, "centre_eV": null, "lower_mark_eV": null, "upper_mark_eV": -0.8}, "As 4s": {"electrons_per_atom": 1.6, "centre_eV": -9.99, "lower_mark_eV": -11.7, "upper_mark_eV": -5.2}, "As 4p": {"electrons_per_atom": 4.0, "centre_eV": -2.01, "lower_mark_eV": -4.7, "upper_mark_eV": -0.4}}, "shares_within_0.3_eV_of_the_valence_band_top_percent": {"As 4p": 86, "Al 3p": 8, "As 4s": 1, "the rest": 4}, "shares_within_0.3_eV_of_the_conduction_band_bottom_percent": {"As 4p": 60, "As 4s": 12, "Al 3p": 11, "the rest": 18}, "shares_of_the_highest_filled_state_percent": {"As 4p": 88, "Al 3p": 7, "As 4s": 2, "the rest": 3}, "shares_of_the_lowest_empty_state_percent": {"As 4p": 52, "As 4s": 14, "Al 3p": 13, "the rest": 21}}, "structure": {"cell": {"a": 13.119, "b": 6.731, "c": 14.413, "beta": 89.67}, "sites": [["Na", "4e", 0.067, 0.103, 0.0842], ["Na", "4e", 0.1498, 0.5901, 0.0193], ["Na", "4e", 0.3611, 0.0565, 0.0094], ["Na", "4e", 0.4131, 0.5486, 0.1068], ["Al", "4e", 0.0888, 0.7367, 0.2593], ["Al", "4e", 0.1842, 0.2139, 0.3348], ["Al", "4e", 0.3103, 0.7371, 0.3275], ["Al", "4e", 0.4066, 0.2039, 0.27], ["As", "4e", 0.021, 0.0316, 0.3423], ["As", "4e", 0.1603, 0.5502, 0.3951], ["As", "4e", 0.2463, 0.6618, 0.6701], ["As", "4e", 0.2505, 0.2102, 0.1744], ["As", "4e", 0.3378, 0.0462, 0.4132], ["As", "4e", 0.4652, 0.5309, 0.3257]], "relaxed_in": "r²SCAN", "starting_structure": "a measured one from the Crystallography Open Database"}, "ground_state": {"method": "r²SCAN", "program": "our DFT code", "energy_above_hull_meV_per_atom": 0, "magnetic_order": "none"}, "notes_on_the_results": {"notes": ["Part of Al 3p lies far down, among the s bands, which pull its lower mark down to −10.6 eV, and can pull its centre too, which comes out at −4.44 eV, so neither is given as a value."]}, "run_times": {"this_property": ["Our DFT code, r²SCAN single point with density of states (56 atoms, 36 k-points, 180-point k-mesh for the density of states): 5.2 min on 16 vCPUs (Intel Xeon)."]}}